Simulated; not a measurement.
{"formula": "Sc4Mo2Sn3C3", "space_group": "C2/c", "property": "relaxed structure and formation energy", "method": {"name": "r²SCAN", "program": "dft", "known_error": "On alloys and other crystals with few anions or none in our tests, it missed measured formation enthalpies by 0.05 eV per atom and volumes by 1.5% on average. Its competing phases and elements may have used any of our builds. Put on one zero, their energies agreed within 0.13 meV per atom in nine of ten, but about one magnetic run in fifty ended in another state."}, "notes": ["A learned potential took the relaxation's first steps, and DFT finished it. No distortion of lower symmetry was looked for, except any that an order of spins or orbitals brings, so the crystal may be unstable against one.", "The values with spin–orbit coupling rest on a further run, with no atom moved. All the others leave it out.", "The hull is built from a list of measured and predicted phases of these elements, in the same method. Most of those were relaxed by a learned potential and then loosely by DFT, which in a few left the potential's cell as it was.", "In our tests the cohesive energies of 22 transition metals missed by 0.4 eV per atom on average, and a compound carries its elements' errors in proportion.", "The states at the Fermi level are averaged over about 0.1 eV.", "A label such as Sc1 counts that element's sites, in the structure's order.", "Our list of phases has no other structure of this formula, so none was compared.", "r²SCAN puts grey tin, the reference for Sn, about 0.1 eV per atom too far below white tin, the metal (against the real difference in Mehl et al., arXiv:2010.07168). So a metal's formation energy can be about 0.1 eV too high for each Sn atom, as our fit to measured intermetallics also finds, with a wide scatter. That changes its energy above the hull only where elemental Sn is a competing phase."], "values": {"formation_energy_eV_per_atom": -0.614, "energy_above_hull_meV_per_atom": 0, "cohesive_energy_eV_per_atom": 5.61, "band_gap_eV": 0.0, "states_at_fermi_level_per_eV_per_atom": 0.23, "unenhanced_sommerfeld_coefficient_mJ_per_K2_per_mol_of_atoms": 0.55, "density_g_per_cm3": 6.42, "volume_Å3_per_atom": 16.48, "magnetic_order": "none", "formation_energy_with_spin_orbit_eV_per_atom": -0.614, "band_gap_with_spin_orbit_eV": 0.0, "states_at_fermi_level_with_spin_orbit_per_eV_per_atom": 0.23, "dimensions_of_bonding": 3, "is_polar": false, "nearest_neighbours_Å": {"Mo–C": 2.1, "Sc–C": 2.28, "Mo–Sn": 3.0, "Sn–Sn": 3.01}, "neighbours": {"Sc1 and Sc2": "3 C at 2.28 to 2.29 Å, 4 Mo at 2.97 to 3.40 Å, 3 Sn at 3.01 to 3.05 Å and 5 Sc at 3.07 to 3.38 Å", "Mo": "3 C (1 at 2.10, 1 at 2.13 and 1 at 2.14 Å), 1 Mo at 2.92 Å, 8 Sc at 2.97 to 3.40 Å and 3 Sn (1 at 3.00, 1 at 3.02 and 1 at 3.08 Å)", "Sn1": "2 Mo at 3.00 Å, 4 Sc (2 at 3.01 and 2 at 3.04 Å) and 6 Sn (2 at 3.01, 2 at 3.40 and 2 at 3.47 Å)", "Sn2": "6 Sn at 3.01 to 3.47 Å, 2 Mo at 3.02 and 3.08 Å and 4 Sc (3 at 3.03 and 1 at 3.05 Å)", "C1": "2 Mo at 2.10 Å and 4 Sc (2 at 2.28 and 2 at 2.29 Å) [CMo₂Sc₄ octahedron, angles 85 to 95°]", "C2": "2 Mo at 2.13 and 2.14 Å and 4 Sc (3 at 2.28 and 1 at 2.29 Å) [CMo₂Sc₄ octahedron, angles 84 to 101°]"}, "lowest_mixture_of_other_formulas": [{"formula": "Sc2SnC", "space_group": "P6_3/mmc", "share_of_atoms": 0.667, "formation_energy_eV_per_atom": -0.786, "structure_is_from": "OQMD"}, {"formula": "Mo2C", "space_group": "Pbcn", "share_of_atoms": 0.25, "formation_energy_eV_per_atom": -0.132, "structure_is_from": "the Materials Project"}, {"formula": "Sn", "share_of_atoms": 0.083}], "energy_above_that_mixture_meV_per_atom": -57}, "structure": {"cell": {"a": 9.816, "b": 5.716, "c": 14.453, "beta": 102.77}, "sites": [["Sc", "8f", 0.1114, 0.0755, 0.0871], ["Sc", "8f", 0.2174, 0.0884, 0.4128], ["Mo", "8f", 0.0657, 0.4108, 0.926], ["Sn", "4e", 0, 0.8856, 0.25], ["Sn", "8f", 0.1547, 0.4304, 0.249], ["C", "4c", 0.25, 0.25, 0], ["C", "8f", 0.0785, 0.2637, 0.5]], "relaxed_in": "r²SCAN", "before_relaxation": {"source": "a calculated one from the Open Quantum Materials Database", "space_group": "C2/c", "cell": {"a": 9.822, "b": 5.715, "c": 14.554, "beta": 102.66}, "sites": [["Sc", "8f", 0.1112, 0.0751, 0.0868], ["Sc", "8f", 0.2177, 0.0877, 0.4131], ["Mo", "8f", 0.0654, 0.411, 0.9256], ["Sn", "4e", 0, 0.8874, 0.25], ["Sn", "8f", 0.1562, 0.4259, 0.2492], ["C", "4c", 0.25, 0.25, 0], ["C", "8f", 0.0787, 0.2633, 0.5]]}}, "notes_on_the_results": {"notes": ["Through its 3 C, each Sc shares edges with 2 Sc and 1 Mo, and corners with 5 Sc (Sc–C–Sc 90 to 180°) and 4 Mo. Through its 3 C, Mo shares edges with 2 Sc and 1 Mo, and corners with 8 Sc and 1 Mo (Mo–C–Mo 180°). That count leaves out Sn.", "The formation energy is relative to hcp Sc (ferromagnetic in r²SCAN, unlike the real metal; the moments lower that metal by about 40 meV per Sc atom), bcc Mo, grey Sn and graphite.", "The relaxed crystal is itself among the listed phases, one from OQMD.", "No lower state came from starting with parallel or opposed spins."]}, "run_times": {"relaxation_and_ground_state": ["The learned potential PET-MAD, first guess at the structure, which DFT may not use (24 atoms): 12 s on 4 vCPUs (AMD EPYC).", "r²SCAN single point (24 atoms, 24 k-points, spin-polarised): 30 s on 4 vCPUs (AMD EPYC).", "r²SCAN single point, 11 runs: from 11 s (24 atoms, 100 k-points, light settings) to 44 s (48 atoms, 50 k-points, spin-polarised, light settings) on 16 vCPUs (AMD EPYC), summing to 4.7 min.", "r²SCAN relaxation (24 atoms, 96 k-points, 7 steps): 28 s on 16 vCPUs (AMD EPYC).", "r²SCAN single point with band energies (24 atoms, 120 k-points, bands at 164 k-points): 46 s on 16 vCPUs (AMD EPYC).", "r²SCAN single point with density of states (24 atoms, 50 k-points, 400-point k-mesh for the density of states): 33 s on 16 vCPUs (AMD EPYC).", "r²SCAN+SOC single point with density of states (24 atoms, 50 k-points, 400-point k-mesh for the density of states): 87 s on 16 vCPUs (AMD EPYC).", "Together these used 2.2 vCPU-hours."]}}